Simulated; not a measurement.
{"material": "amorphous SiO₂/largely crystalline HfO₂ with an oxide layer of 50% Ce and 50% Dy", "family": "dipole layers between amorphous silica and largely crystalline hafnia", "design": {"dopant": "Ce", "codopant": "Dy", "share": 50}, "added_cations_1e14_per_cm2": {"Ce": 3.63, "Dy": 3.63}, "method": "Learned potentials made this structure. NEP89 quenched the two films, and PET-MAD relaxed them, and then, with every mass set to 25 u, melted the middle of the stack at 5000 K, held it at 3200 K for 4.5 ps, cooled it to 1400 K in 9 ps and then to 100 K, and relaxed it. r²SCAN in our DFT code at 500 eV (PAW, Γ point, dipole correction) then relaxed it for up to 12 steps, towards 0.12 eV/Å. Atoms tagged 0 stayed where the potentials put them, and those tagged 2 moved as one body. The undoped stacks' and crystalline oxides' values were calculated beforehand in our DFT code, with the same PAW files. A threshold shift is the vacuum step of a blank, which is the same stack with a layer of HfO₂, less this stack's. The learned potential is poor for open 4f shells, so it melted Y in place of Dy, and only the DFT relaxation tells the two apart. There Dy is trivalent, with its 4f electrons held in the core, so their levels are left out of the gap.", "check_against_measurements": "This method missed its check: for six elements, differences between mean shifts were 0.32 V off, where 0.25 was allowed and predicting no change gives 0.44. That supports a large change's direction, and not its size. The other quantities are unchecked. No measured shift was compared for Ce. Measured with Dy alone, in other stacks: about −0.25 V from a 1 nm cap, of which an unknown share reached the interface (Van Elshocht et al., Journal of Vacuum Science and Technology B 27, 209, 2009).", "limits": "There is no silicon channel, gate metal or fixed charge, and the layer was put at the interface by hand. The potentials have no explicit long-range electrostatics. PET-MAD's energies favour large dipoles more than r²SCAN's do, so it probably exaggerates differences between layers. The slab's free faces can set its gap. The melt's height is fixed by an assumed volume for each oxide, which the added thickness mostly repeats.", "note": "This is one small glass. Its step scatters from glass to glass by 0.6 to 1.2 V, depending on the layer, so only the mean of many is a prediction. A state's shares are as our DFT code divides it among the atoms, and another division would give other shares.", "caution": "Some of these results are doubtful; see the notes after them.", "zero_of_the_shifts": "The blank only adds HfO₂ to HfO₂, which should shift nothing, yet its vacuum step lies 0.26 ± 0.05 V from that of the stack with no layer, for an unknown cause. So the zero of these shifts is unsure by about that much, and those from the blank were mostly more negative than the measured ones.", "threshold_shift_of_all_cells_V": {"mean": -0.493, "standard_error": 0.064, "cells": 121, "mean_from_the_stack_with_no_layer": -0.224}, "r2SCAN": {"vacuum_step_hafnia_less_silica_eV": -2.987, "slab_gap_eV": 1.339, "highest_filled_state_shares": {"O": 0.95, "Si": 0.03, "Hf": 0.0, "Ce": 0.0, "Dy": 0.02}, "lowest_empty_state_shares": {"O": 0.06, "Si": 0.0, "Hf": 0.01, "Ce": 0.94, "Dy": 0.0}, "threshold_shift_V": 1.573, "largest_force_left_eV_per_angstrom": 0.093, "dopants": {"Ce": {"effective_coordination_number": 5.51, "oxygen_bond_angstrom": 2.238, "share_of_its_oxygens_on_Si": 0.16, "share_of_its_oxygens_on_Hf": 0.63}, "Dy": {"effective_coordination_number": 4.19, "oxygen_bond_angstrom": 2.19, "share_of_its_oxygens_on_Si": 0.6, "share_of_its_oxygens_on_Hf": 0.35}}, "Si_O_Si_bridges": 42, "oxygens_on_one_Si": 12, "O_O_bonds": 0}, "structure_from_the_learned_potentials": {"cell_angstrom": [10.5, 10.5, 29.0], "elements": "O O O O O Si Si O Si Si Si O Si Si O O O Si O Si Si O O Si Si Si O O O O O Si O O O O O O O O Si O O O Si O O O O O O O O Si O O O Si Si O Si Si Si O Si O Si O O O O O Hf O O O Hf O Hf O O O O O O O Hf O O O Hf Hf O O O O Hf O O O O O O Hf Hf O Hf O Hf O O Hf O O Hf Hf O O Hf O Hf O Hf O Hf O Hf O O Hf O Hf O O Hf O O O O O O O Hf Hf O O Ce Dy O O Ce O O Dy O Dy Ce O Dy O O O Ce O O O", "tags": "1010110000001111001011010011000100110011101000010101110010110100101101102112222212121122122122212121111111122221112221122112111222121212212112111111111111111111111111", "positions_angstrom": [[8.568, 7.677, 10.69], [6.463, 9.793, 5.138], [4.315, 0.463, 13.933], [7.145, 3.904, 5.519], [4.928, 5.698, 11.776], [9.412, 0.915, 8.939], [5.062, 9.721, 5.976], [4.737, 3.018, 6.062], [2.286, 0.317, 6.056], [1.471, 7.931, 7.325], [6.609, 5.971, 8.411], [3.157, 4.156, 7.792], [3.408, 5.052, 11.855], [9.054, 6.198, 11.223], [1.276, 8.214, 8.908], [1.62, 9.65, 14.617], [5.326, 6.929, 8.037], [5.747, 4.28, 6.254], [9.998, 8.167, 14.292], [3.699, 2.698, 7.252], [1.288, 9.566, 9.847], [4.377, 1.018, 10.832], [3.79, 0.089, 5.42], [8.33, 0.335, 13.185], [8.681, 3.822, 6.087], [6.807, 9.943, 8.406], [10.329, 10.326, 9.712], [8.752, 3.866, 13.948], [4.597, 8.189, 5.866], [6.177, 4.528, 7.805], [0.676, 4.201, 8.431], [3.447, 1.343, 9.596], [8.748, 3.639, 7.707], [8.982, 10.395, 5.199], [10.41, 6.267, 12.023], [6.682, 5.763, 9.965], [1.889, 9.407, 6.768], [8.011, 6.479, 7.691], [9.662, 2.359, 9.674], [7.779, 0.696, 8.895], [2.18, 4.047, 9.128], [4.516, 2.015, 8.471], [7.622, 1.755, 12.886], [9.978, 0.842, 7.415], [9.97, 1.032, 5.799], [5.452, 10.163, 7.515], [8.366, 7.775, 5.376], [2.343, 2.562, 9.773], [2.732, 6.909, 7.073], [1.497, 9.072, 11.352], [0.962, 0.732, 5.192], [6.039, 3.336, 14.249], [2.502, 0.041, 9.302], [0.039, 9.649, 14.726], [9.45, 2.54, 5.44], [2.49, 1.681, 6.929], [7.767, 5.847, 12.212], [7.912, 9.303, 5.717], [7.406, 8.739, 11.162], [6.594, 9.124, 9.783], [9.066, 6.73, 6.431], [6.445, 5.283, 11.468], [4.341, 6.862, 6.727], [4.889, 5.607, 5.822], [7.388, 3.345, 13.357], [9.337, 5.275, 5.749], [9.683, 3.849, 9.02], [8.256, 10.004, 11.825], [0.046, 7.358, 6.761], [2.656, 5.034, 10.375], [9.228, 5.014, 10.059], [7.828, 9.237, 7.351], [9.421, 9.328, 22.322], [9.027, 4.014, 18.232], [0.947, 4.026, 18.034], [0.033, 0.578, 22.042], [6.752, 7.577, 23.413], [5.601, 2.327, 23.852], [4.161, 2.326, 22.332], [2.793, 9.319, 23.794], [6.234, 4.426, 18.565], [0.348, 5.828, 23.858], [1.332, 2.284, 19.9], [5.601, 5.831, 23.852], [9.933, 5.909, 16.367], [9.154, 2.299, 20.148], [6.753, 4.078, 23.418], [2.791, 5.822, 23.806], [1.376, 9.351, 20.002], [0.034, 4.076, 22.045], [9.418, 2.328, 22.325], [2.491, 7.568, 19.736], [2.756, 0.576, 21.847], [5.281, 4.076, 22.036], [2.792, 2.318, 23.811], [3.871, 9.311, 20.159], [9.419, 5.828, 22.321], [3.835, 2.318, 20.139], [0.349, 2.325, 23.862], [6.292, 7.117, 18.674], [6.606, 2.277, 19.951], [4.575, 9.279, 16.02], [9.219, 9.28, 20.189], [7.707, 0.634, 19.783], [10.328, 5.786, 18.419], [7.298, 6.985, 15.014], [0.021, 9.327, 18.52], [5.282, 7.574, 22.027], [4.164, 5.824, 22.332], [2.758, 7.564, 21.846], [8.04, 2.331, 23.79], [7.84, 7.722, 19.747], [6.672, 9.434, 19.831], [3.855, 5.828, 20.134], [1.501, 7.573, 23.431], [1.499, 4.073, 23.438], [8.009, 4.077, 21.833], [3.708, 7.571, 18.132], [4.787, 5.83, 18.138], [8.008, 0.582, 21.833], [6.75, 0.578, 23.415], [8.876, 5.848, 20.091], [2.552, 0.55, 19.704], [8.04, 9.328, 23.783], [2.372, 4.054, 19.73], [1.027, 7.572, 18.208], [8.146, 0.409, 16.449], [2.756, 4.065, 21.854], [0.35, 9.325, 23.859], [4.166, 9.324, 22.324], [1.26, 5.774, 19.938], [1.501, 0.574, 23.433], [7.355, 9.039, 16.734], [0.037, 7.578, 22.037], [7.78, 3.958, 19.737], [5.601, 9.328, 23.845], [8.041, 5.831, 23.785], [1.141, 0.536, 18.071], [8.011, 7.575, 21.83], [1.865, 3.609, 15.105], [4.295, 2.335, 16.155], [5.279, 0.578, 22.03], [10.367, 2.276, 18.411], [8.803, 7.572, 15.965], [9.84, 0.352, 13.845], [3.585, 4.142, 18.134], [3.782, 4.238, 14.936], [1.265, 7.613, 12.813], [7.473, 10.304, 14.493], [9.543, 2.03, 16.425], [5.05, 2.454, 18.205], [4.618, 5.731, 16.146], [6.658, 0.868, 17.735], [6.014, 8.548, 14.422], [9.088, 0.438, 18.334], [10.226, 3.901, 15.458], [3.254, 0.464, 15.603], [9.062, 7.622, 18.14], [5.079, 1.922, 12.514], [6.666, 3.7, 11.844], [6.362, 8.368, 12.32], [3.831, 0.503, 18.08], [5.26, 9.181, 18.076], [9.901, 9.62, 16.272], [2.722, 5.982, 12.99], [3.641, 3.591, 12.556]]}, "structure_after_r2SCAN": {"cell_angstrom": [10.5, 10.5, 29.0], "elements": "O O O O O Si Si O Si Si Si O Si Si O O O Si O Si Si O O Si Si Si O O O O O Si O O O O O O O O Si O O O Si O O O O O O O O Si O O O Si Si O Si Si Si O Si O Si O O O O O Hf O O O Hf O Hf O O O O O O O Hf O O O Hf Hf O O O O Hf O O O O O O Hf Hf O Hf O Hf O O Hf O O Hf Hf O O Hf O Hf O Hf O Hf O Hf O O Hf O Hf O O Hf O O O O O O O Hf Hf O O Ce Dy O O Ce O O Dy O Dy Ce O Dy O O O Ce O O O", "tags": "1010110000001111001011010011000100110011101000010101110010110100101101102112222212121122122122212121111111122221112221122112111222121212212112111111111111111111111111", "positions_angstrom": [[8.543, 7.603, 10.657], [6.463, 9.793, 5.138], [4.235, 0.324, 13.808], [7.145, 3.904, 5.519], [4.908, 5.622, 11.828], [9.409, 0.888, 8.936], [5.062, 9.721, 5.976], [4.737, 3.018, 6.062], [2.286, 0.317, 6.056], [1.471, 7.931, 7.325], [6.609, 5.971, 8.411], [3.157, 4.156, 7.792], [3.395, 4.968, 11.82], [9.028, 6.128, 11.186], [1.266, 8.19, 8.91], [1.4, 9.422, 14.57], [5.326, 6.929, 8.037], [5.747, 4.28, 6.254], [9.785, 7.97, 14.162], [3.699, 2.698, 7.252], [1.258, 9.533, 9.846], [4.359, 0.916, 10.758], [3.79, 0.089, 5.42], [8.204, 0.233, 13.098], [8.681, 3.822, 6.087], [6.807, 9.943, 8.406], [10.298, 10.285, 9.723], [8.706, 3.751, 13.872], [4.597, 8.189, 5.866], [6.177, 4.528, 7.805], [0.676, 4.201, 8.431], [3.418, 1.309, 9.547], [8.748, 3.639, 7.707], [8.982, 10.395, 5.199], [10.403, 6.185, 11.962], [6.628, 5.762, 9.971], [1.889, 9.407, 6.768], [8.011, 6.479, 7.691], [9.677, 2.33, 9.67], [7.772, 0.682, 8.927], [2.173, 4.032, 9.106], [4.516, 2.015, 8.471], [7.521, 1.669, 12.844], [9.978, 0.842, 7.415], [9.97, 1.032, 5.799], [5.452, 10.163, 7.515], [8.366, 7.775, 5.376], [2.35, 2.552, 9.762], [2.732, 6.909, 7.073], [1.473, 9.023, 11.357], [0.962, 0.732, 5.192], [5.962, 3.274, 14.196], [2.447, 0.024, 9.291], [-0.189, 9.431, 14.653], [9.45, 2.54, 5.44], [2.49, 1.681, 6.929], [7.761, 5.774, 12.199], [7.912, 9.303, 5.717], [7.358, 8.646, 11.088], [6.562, 9.058, 9.73], [9.066, 6.73, 6.431], [6.427, 5.24, 11.457], [4.341, 6.862, 6.727], [4.889, 5.607, 5.822], [7.317, 3.274, 13.307], [9.337, 5.275, 5.749], [9.687, 3.813, 9.005], [8.169, 9.939, 11.731], [0.046, 7.358, 6.761], [2.653, 5.016, 10.359], [9.18, 4.956, 10.036], [7.828, 9.237, 7.351], [8.998, 9.057, 22.177], [8.687, 3.746, 18.112], [0.606, 3.748, 17.834], [-0.389, 0.307, 21.897], [6.33, 7.306, 23.268], [5.179, 2.057, 23.707], [3.739, 2.055, 22.187], [2.37, 9.048, 23.649], [5.889, 4.185, 18.458], [-0.074, 5.557, 23.713], [0.962, 2.037, 19.763], [5.179, 5.56, 23.707], [9.677, 5.637, 16.218], [8.774, 2.029, 20.017], [6.331, 3.807, 23.273], [2.369, 5.551, 23.661], [0.998, 9.087, 19.875], [-0.388, 3.805, 21.9], [8.996, 2.057, 22.18], [2.115, 7.31, 19.583], [2.333, 0.305, 21.702], [4.859, 3.805, 21.891], [2.37, 2.047, 23.666], [3.49, 9.062, 20.008], [8.997, 5.557, 22.176], [3.457, 2.042, 20.004], [-0.073, 2.054, 23.717], [5.936, 6.883, 18.494], [6.239, 2.019, 19.821], [4.257, 9.074, 15.838], [8.83, 9.005, 20.045], [7.336, 0.368, 19.627], [9.961, 5.519, 18.264], [7.045, 6.777, 14.843], [-0.336, 9.059, 18.39], [4.86, 7.303, 21.882], [3.742, 5.553, 22.186], [2.336, 7.293, 21.701], [7.618, 2.06, 23.645], [7.469, 7.458, 19.587], [6.299, 9.171, 19.644], [3.471, 5.565, 20.002], [1.079, 7.302, 23.286], [1.077, 3.802, 23.293], [7.587, 3.807, 21.688], [3.351, 7.318, 18.0], [4.44, 5.576, 18.018], [7.586, 0.311, 21.688], [6.327, 0.307, 23.27], [8.487, 5.587, 19.953], [2.196, 0.286, 19.542], [7.618, 9.057, 23.638], [2.01, 3.788, 19.564], [0.671, 7.314, 18.069], [7.85, 0.18, 16.325], [2.334, 3.794, 21.709], [-0.072, 9.054, 23.714], [3.744, 9.053, 22.179], [0.882, 5.494, 19.772], [1.079, 0.303, 23.288], [7.052, 8.816, 16.515], [-0.385, 7.307, 21.892], [7.431, 3.698, 19.603], [5.179, 9.057, 23.7], [7.619, 5.561, 23.64], [0.789, 0.271, 17.962], [7.589, 7.305, 21.685], [1.773, 3.143, 14.957], [4.166, 2.125, 15.995], [4.857, 0.307, 21.885], [10.012, 2.006, 18.29], [8.562, 7.302, 15.781], [9.686, 0.193, 13.81], [3.251, 3.875, 17.992], [3.653, 4.036, 14.762], [1.23, 7.518, 12.768], [7.28, 10.169, 14.344], [9.271, 1.784, 16.299], [4.733, 2.203, 18.097], [4.333, 5.536, 16.048], [6.34, 0.619, 17.608], [5.827, 8.429, 14.291], [8.755, 0.185, 18.211], [10.165, 3.608, 15.382], [3.032, 0.346, 15.397], [8.7, 7.349, 17.978], [5.084, 1.788, 12.418], [6.631, 3.64, 11.793], [6.306, 8.26, 12.232], [3.484, 0.276, 17.898], [4.9, 8.924, 17.884], [9.624, 9.38, 16.171], [2.671, 5.818, 13.008], [3.628, 3.468, 12.455]]}, "notes_on_the_results": {"known_limit": "Where our DFT code holds a lanthanide's 4f shell in the core, it uses pslibrary's PAW files with an added f projector. That projector was set by agreement with VASP, so a repeat in VASP isn't wholly independent. "}, "run_times": ["melt and quench of 2 cells with the learned potential PET-MAD, 64 runs (166 atoms): 2,069 to 6,482 s each on 4 vCPUs (AMD EPYC, Intel Xeon).", "r²SCAN relaxation in our DFT code, 128 runs (166 atoms): 449 to 12,205 s each on 16 vCPUs (AMD EPYC, Intel Xeon).", "HSE06 single point in our DFT code, 3 runs (166 atoms): 586 to 864 s each on 16 vCPUs (AMD EPYC, Intel Xeon)."]}